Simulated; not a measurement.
{"formula": "AlNbO4", "space_group": "C2/m", "property": "point defect", "of": {"defect": "interstitial Nb"}, "method": {"name": "r²SCAN supercell at one k-point, searched from several starting structures in PBEsol, relaxed in VASP, given its energies by single points in our DFT code, corrected for its size, and set against HSE06's band edges", "program": "VASP 6.6.1 for the supercells' structures, with our DFT code for their energies, our DFT code for the band edges and the permittivity, and pydefect 0.10.1 for the correction", "known_error": "This sort of defect wasn't checked systematically, but donors' levels deeper than 0.1 eV were 0.4 eV from measured ones on average, and anion vacancies' 0.6 eV; formation energies were 0.5 eV off for Schottky and Frenkel pairs, nearly all in halides, and a like calculation of neutral oxygen vacancies was 0.8 eV off. All those tests but the oxygen vacancies' had VASP's energies for the supercells, and not our DFT code's. The cells weren't relaxed again in our DFT code, which would usually change the energies only slightly. A capture's relaxation and emission peak are more sensitive to that."}, "notes": ["Charges from +5 to −1 were calculated, in a supercell of 96 atoms whose images lie 10.0 Å apart. There, at one mean-value k-point, away from Γ, VASP relaxed 18 defect structures with PBEsol, and then, with r²SCAN, the best at each charge that the defect held. A relaxation stops, often at its first step in the second functional, once it is predicted to gain under 4 meV more in the first or 8 meV in the second, and that gain is counted. One that runs out of steps may have up to 50 meV left. The size correction (after Kumagai and Oba) uses a static permittivity of 8.0 to 14.4 by axis.", "The remaining notes are on the crystal's structure and ground state.", "A crystal with this formula and space group has been made, but this one began from another, predicted structure, and needn't have the same arrangement of atoms.", "In a wide-gap oxide of Ti, V, Nb, Ta, Mo or W, the gap in r²SCAN is typically 0 to 15% below the measured edge of absorption, by our tests."], "caution": "Some of these results are doubtful; see the notes after them.", "values": {"host_band_gap_eV": 4.67, "stable_charges": null, "transition_levels": [{"charges": "+5/+4", "above_valence_band_eV": 2.03, "below_conduction_band_eV": 2.65}, {"charges": "+4/+3", "above_valence_band_eV": 2.19, "below_conduction_band_eV": 2.48}, {"charges": "+3/+2", "above_valence_band_eV": 2.9, "below_conduction_band_eV": 1.78}, {"charges": "+2/+1", "above_valence_band_eV": null, "below_conduction_band_eV": null}, {"charges": "+1/0", "above_valence_band_eV": null, "below_conduction_band_eV": null}], "formation_energy_with_fermi_level_at_valence_band_top_eV": {"+5": -10.02, "+4": -8.0, "+3": -5.8, "+2": -2.91, "+1": 0.85, "0": null}, "formation_energy_with_fermi_level_in_mid_gap_eV": 1.2, "growth_for_these_energies": {"favours_the_defect": "most", "chemical_potentials_from_elements_at_0_K_eV": {"Nb": -2.12}, "in_equilibrium_with": ["the phases into which the crystal would decompose, in its place", "solid Nb₂O₅ from the Materials Project", "solid Nb₁₂O₂₉ from the Materials Project"]}, "opposite_growth": {"chemical_potentials_from_elements_at_0_K_eV": {"Nb": -7.36}, "in_equilibrium_with": ["the phases into which the crystal would decompose, in its place", "O₂ gas at 1000 K and 1 bar", "solid Nb₂O₅ from the Materials Project"], "adds_to_formation_energy_eV": 5.24}, "unpaired_electrons": {"+5": 0, "+4": 1, "+3": 2, "+2": 1, "+1": 0, "0": null}, "capture_of_a_carrier": {"charge_before": 4, "captures": "electron", "zero_phonon_line_eV": 2.48, "relaxation_energy_eV": null, "mean_phonon_energy_meV": null, "huang_rhys_factor": null, "classical_barrier_to_nonradiative_capture_eV": null, "emission_peak_if_radiative_eV": null, "emission_width_at_300_K_eV": null}}, "structure": {"cell": {"a": 11.828, "b": 3.769, "c": 6.611, "beta": 105.91}, "sites": [["Al", "4i", 0.0994, 0, 0.1814], ["Nb", "4i", 0.1905, 0, 0.7521], ["O", "4i", 0.0624, 0, 0.8778], ["O", "4i", 0.1291, 0, 0.4748], ["O", "4i", 0.2659, 0, 0.1721], ["O", "4i", 0.3651, 0, 0.8056]], "relaxed_in": "r²SCAN", "starting_structure": "a calculated one from the Materials Project"}, "ground_state": {"method": "r²SCAN", "program": "our DFT code", "energy_above_hull_meV_per_atom": 51, "magnetic_order": "none"}, "notes_on_the_results": {"notes": ["Aligned by the mean electrostatic potential, HSE06's valence-band top lies 0.77 eV below r²SCAN's, and its conduction-band bottom 0.38 eV above r²SCAN's, whose gap is 3.52 eV with the supercell's settings. Unless it is said below, a deep level stays put while those edges move, so its depth changes by that edge's shift.", "The formation energies and levels are from single points in our DFT code with r²SCAN, at the same k-point, on the structures that VASP relaxed: the perfect cell's and the defect's at charges of +5, +4, +3, +2, +1 and 0. The elements' energies are our DFT code's too, as the chemical potentials are. The structures, the spins, the orbitals that decide which states count and the relaxation that follows a capture are VASP's. So are r²SCAN's own gap and band edges above, and the energy by which the perfect crystal traps a carrier, which therefore compares only roughly with the energies here.", "At a charge of 0 the electron has a wide orbital made of the band's own states, so that electron's energy is counted from the conduction-band bottom, and moves with it from r²SCAN to HSE06.", "At a charge of +3, with two unpaired electrons and 75% of the atoms' spin on one Nb, it has 6 O at 2.01 to 2.25 Å. At a charge of +2, with one unpaired electron and 90% of the atoms' spin on one Nb, it has 6 O at 2.06 to 2.32 Å. At a charge of +4, with one unpaired electron and 90% of the atoms' spin on one Nb, it has 8 O at 2.02 to 2.46 Å. At a charge of +1, it has 6 O at 2.12 to 2.37 Å. At a charge of +5, it has 4 O at 1.80 to 2.15 Å, and one Al atom has moved 1.9 Å away from it.", "These energies put the crystal 24 meV per atom above its competing phases of other formulas, which is within the functional's error, so it is taken as level with them, which narrows the chemical potentials' range or fixes them. From its element at 0 K, whatever else that would form, it costs 2.12 eV less.", "At a charge of +4 the defect can capture an electron from the conduction-band bottom, which frees 2.48 eV. The energy that the atoms then give to phonons is uncertain, since before they move the captured carrier may lie partly in a band, so it isn't given, and nor is what follows from it. Any error in HSE06's gap passes into these energies. Transitions within Nb's own d or f shells weren't calculated. The electron is taken from its band's edge, though by this method it first traps itself in this crystal, by 0.42 eV, which would lower the zero-phonon line by as much.", "Where Nb has a partly filled d or f shell, its levels are less sure, since r²SCAN misplaces such a shell. At a charge of +5 the correction for the cell's size is 3.9 eV. It takes the charge as a point, and hasn't been tested here at so high a charge, so what rests on that state is less sure than usual.", "O₂ is taken as no richer than at 1000 K and 1 bar, and all else is at 0 K. With the Fermi level near enough to the valence-band top its energy is below zero, so it would form until it had pushed the Fermi level back.", "The level (+1/0) is probably shallow, since nearly all of its depth is the correction for the cell's size. The size correction reaches 3.9 eV, so the energy at a charge of +5, +4 and +3 is less sure. The charge +4 is stable by only 0.08 eV, which is within this method's error, so it may not be stable at all. Its structure at a charge of 0 isn't described here, and may differ by bonds that are broken or made. Each charge's spin was chosen at a k-point that splits degenerate levels, and in PBEsol unless another came close there, so a higher one may be the true one. Only its likeliest places were calculated, so a lower one may have been missed. Only the nearest neighbours are listed, so longer bonds may be left out. In such a compound of Nb, HSE06's gap may be too wide as well as too narrow, and the levels' depths err with it. The edges' error also passes into the formation energies of charged states, and of those with a shallow or localised carrier.", "At some charges this defect may be lower with a carrier that traps itself beside it, since such a trap wasn't sought at every charge. So the values that this is likeliest to change aren't given, and the others are for the structures that were found.", "The remaining notes are on the crystal's structure and ground state.", "The crystal lies 51 meV per atom above another structure of this formula, one from the Materials Project in space group C2/m too but with its atoms arranged differently."]}, "run_times": {"this_property": ["Our DFT code, r²SCAN single point (12 atoms, 72 k-points): 9 s on 4 vCPUs (AMD EPYC).", "Our DFT code, HSE06 single point with band energies (12 atoms, 36 k-points, bands at 4 k-points): 29 s on 16 vCPUs (AMD EPYC).", "Our DFT code, r²SCAN single point with band energies (12 atoms, 128 k-points, bands at 4 k-points): 12 s on 4 vCPUs (AMD EPYC).", "Our DFT code, r²SCAN DFPT Γ-point phonons, permittivity and Born charges with their ground state (12 atoms, 72 k-points, further k-points of its own for the field's response): 18 s on 16 vCPUs (AMD EPYC).", "pydefect, finite-size charge corrections, 23 runs: 2 to 3 s each on 4 vCPUs (AMD EPYC), summing to 60 s.", "Our DFT code, r²SCAN single point, 7 runs (1 k-point): from 18 s (96 atoms) to 2.5 min (97 atoms, spin-polarised, charged cell) on 4 vCPUs (Intel Xeon), summing to 8.1 min.", "Its runs, timed or not, include those on the perfect crystal, and any on an element, but not those behind its hull of competing phases."]}}